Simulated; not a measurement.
{"formula": "Ca2IrH5", "space_group": "I4mm", "property": "elastic stiffness", "method": {"name": "r²SCAN, from the stresses under strains of about 1% with the atoms relaxed, at 0 K", "program": "dft", "known_error": "In our tests of r²SCAN on semiconductors and insulators without moments, the bulk modulus was typically 6% from the measured one (167 crystals), and the shear modulus 4%, mostly too high (57)."}, "notes": ["The constants are the independent ones, in Voigt's notation, with x along a and y in the plane of a and b.", "The first three moduli are a polycrystal's, as Hill's means of Reuss's and Voigt's bounds, and they give the sound speeds and the Debye temperature. The hydrostatic bulk modulus is a single crystal's, in the limit of zero pressure. The minimum conductivity is Cahill's estimate of what vibrations alone would carry in the same solid fully disordered, at high temperature, and isn't the crystal's.", "An elastically stable crystal can still have unstable vibrations.", "The values leave out spin–orbit coupling."], "values": {"bulk_modulus_GPa": 55.9, "shear_modulus_GPa": 40.1, "young_modulus_GPa": 97.1, "poisson_ratio": 0.21, "elastically_stable": true, "elastic_constants_GPa": {"C11": 103, "C12": 36.6, "C13": 26.9, "C33": 117, "C44": 37.1, "C66": 51.4}, "density_g_per_cm3": 4.9, "hydrostatic_bulk_modulus_GPa": 55.9, "bulk_modulus_bounds_GPa": [55.9, 55.9], "shear_modulus_bounds_GPa": [39.7, 40.6], "universal_anisotropy_index": 0.12, "bulk_over_shear_modulus": 1.39, "young_moduli_along_x_y_z_GPa": [87.1, 87.1, 106], "linear_compressibilities_along_x_y_z_per_TPa": [6.06, 6.06, 5.77], "longitudinal_sound_speed_km_per_s": 4.72, "transverse_sound_speed_km_per_s": 2.86, "mean_sound_speed_km_per_s": 3.16, "debye_temperature_K": 414, "minimum_lattice_thermal_conductivity_W_per_m_K": 1.1}, "measured": ["Measured on Ca2IrH5 (fluorite-type metal lattice, Fm-3m): density 4.8 g/cm³."], "structure": {"cell": {"a": 5.029, "c": 7.429}, "sites": [["Ca", "4b", 0, 0.5, 0], ["Ir", "2a", 0, 0, 0.2455], ["H", "2a", 0, 0, 0.0102], ["H", "8c", 0.2349, 0.2349, 0.2563]], "relaxed_in": "r²SCAN", "starting_structure": "a calculated one, made by putting other elements into a structure from the Materials Project or the Crystallography Open Database and relaxing it with the learned potential PET-OMat"}, "ground_state": {"method": "r²SCAN", "program": "dft", "energy_above_hull_meV_per_atom": 0, "magnetic_order": "none"}, "notes_on_the_results": {"notes": ["The remaining notes are on the crystal's structure and ground state.", "At its size, the gap in r²SCAN is typically 20 to 40% too narrow, by our tests, and can be under half the real one."]}, "run_times": {"this_property": ["r²SCAN relaxation in a fixed cell for the elastic constants, 2 runs (8 atoms, 200 k-points, 5 steps): 15 to 16 s each on 16 vCPUs (Intel Xeon).", "r²SCAN relaxation in a fixed cell for the elastic constants, 3 runs (8 atoms, 200 k-points): from 13 s (3 steps) to 24 s (4 steps) on 4 vCPUs (Intel Xeon), summing to 52 s.", "Together these used 12 vCPU-minutes."]}}